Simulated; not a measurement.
{"formula": "LaMg11Ag", "space_group": "C2/m", "property": "surface energy and work function", "of": {"face": "(1 1 0)", "terminations": ["Mg, with Mg3Ag at 0.73 Å beneath it as cut", "Mg, with LaMg4 at 1.48 Å beneath it as cut"]}, "method": {"name": "r²SCAN on a slab", "program": "dft", "known_error": "In our r²SCAN tests, work functions were 0.2 eV too low on average and up to 0.7 (37 faces of 16 crystals), and five elements' mean surface energies within 21% of measurement; compounds' are untested."}, "notes": ["The surface stress is rough: in our test on one face of a metal, it went from 0.8 to 1.9 N/m with the mesh and the thickness.", "The cut breaks 28.3 Mg–Mg (2.87 to 3.64 Å), 10.0 La–Mg (3.60 to 3.91 Å), 5.0 Mg–Ag (2.87 to 3.08 Å) and 1.7 La–Ag (3.92 Å) bonds per nm², for the two new faces together.", "The slab's two sides differ, so its energy and stress are their means, and any pair of numbers is in the order of the terminations.", "The slab is bare and stoichiometric. A learned potential (PET-OMat) chose its cut and starting positions, from which r²SCAN relaxed it, with its middle held. A reconstruction may have been missed, and no other thickness was tried."], "structure": {"cell": {"a": 5.746, "b": 14.529, "c": 7.755, "beta": 110.81}, "sites": [["La", "2a", 0, 0, 0], ["Mg", "2c", 0, 0, 0.5], ["Mg", "4e", 0.25, 0.25, 0], ["Mg", "8j", 0.1011, 0.3949, 0.2196], ["Mg", "8j", 0.1814, 0.1732, 0.3571], ["Ag", "2d", 0, 0.5, 0.5]], "relaxed_in": "r²SCAN", "starting_structure": "a calculated one from the Alexandria database", "slab": {"atoms": 39, "thickness_A": 15.1, "surface_cell": {"a": 7.76, "b": 7.81, "gamma": 82.5}}}, "values": {"mean_surface_energy_J_per_m2": 0.86, "work_function_eV": [3.74, 3.56], "mean_tensile_surface_stress_averaged_over_directions_N_per_m": 0.4, "outer_atoms_move_out_from_slab_middle_A": [{"Mg": -0.37}, {"Mg": -0.25}]}, "ground_state": {"method": "r²SCAN", "program": "dft", "energy_above_hull_meV_per_atom": 0, "magnetic_order": "none"}, "notes_on_the_results": {"notes": ["Another cut of this face gives 0.85 J/m², as the mean of its two sides."]}, "run_times": {"this_property": ["The learned potential PET-OMat, first guess at the structure, which DFT may not use (13 atoms): 10 s on 4 vCPUs (AMD EPYC).", "The learned potential PET-OMat, screening and relaxations of candidate slabs, 3 runs (at most 112 atoms): from 65 s (1 face) to 5.6 min (13 faces) on 16 vCPUs, summing to 7.8 min.", "r²SCAN relaxation in a fixed cell, 7 runs (cell with vacuum): from 36 s (26 atoms, 49 k-points, 4 steps) to 2.2 min (39 atoms, 25 k-points, 4 steps) on 16 vCPUs, summing to 8.0 min.", "r²SCAN single point, 11 runs: from 19 s (13 atoms, 900 k-points) to 69 s (39 atoms, 49 k-points, cell with vacuum) on 16 vCPUs (AMD EPYC), summing to 7.5 min.", "Together these used 6.2 vCPU-hours.", "These runs were for 7 cuts of its faces together."]}}